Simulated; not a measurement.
{"formula": "Mg3WO6", "space_group": "R-3", "property": "point defect", "of": {"defect": "C on O's site", "site": ["O", "18f", 0.0211, 0.1862, 0.8859]}, "method": {"name": "HSE06 supercell at one k-point, with the atoms held where r²SCAN left them after a search in PBEsol, and corrected for its size", "program": "VASP 6.6.1, with our DFT code for the band gap and the permittivities, and pydefect 0.10.1 for the correction"}, "notes": ["In such a compound of W, HSE06's gap may be too wide as well as too narrow, and the levels' depths err with it.", "The remaining notes are on the crystal's structure and ground state.", "In a wide-gap oxide of Ti, V, Nb, Ta, Mo or W, the gap in r²SCAN is typically 0 to 15% below the measured edge of absorption, by our tests.", "With spin–orbit coupling a gap in r²SCAN is usually too narrow, so it needn't be nearer the real one than the gap without."], "caution": "Some of these results are doubtful; see the notes after them.", "values": {"host_band_gap_eV": 4.81, "stable_charges": [4, 1, 0, -2], "further_charges_may_be_stable": true, "transition_levels": [{"charges": "+4/+1", "above_valence_band_eV": 3.01, "below_conduction_band_eV": 1.79}, {"charges": "+1/0", "above_valence_band_eV": 3.33, "below_conduction_band_eV": 1.48}, {"charges": "0/-2", "above_valence_band_eV": 3.46, "below_conduction_band_eV": 1.35}]}, "structure": {"cell": {"a": 8.619, "c": 10.155}, "sites": [["Mg", "18f", 0.0423, 0.2698, 0.2075], ["W", "3a", 0, 0, 0], ["W", "3b", 0, 0, 0.5], ["O", "18f", 0.0211, 0.1862, 0.8859], ["O", "18f", 0.0248, 0.1979, 0.3974]], "relaxed_in": "r²SCAN", "starting_structure": "a calculated one from the Alexandria database"}, "ground_state": {"method": "r²SCAN", "program": "our DFT code", "energy_above_hull_meV_per_atom": 33, "magnetic_order": "none"}, "notes_on_the_results": {"notes": ["Charges from +4 to −2 were calculated, in a supercell of 80 atoms whose images lie 10.2 Å apart. There, at one mean-value k-point, away from Γ, VASP relaxed 23 defect structures with PBEsol, and then, with r²SCAN, the best at each charge that the defect held. A relaxation stops, often at its first step in the second functional, once it is predicted to gain under 4 meV more in the first or 8 meV in the second, and that gain is counted. One that runs out of steps may have up to 50 meV left. The size correction (after Kumagai and Oba) uses a static permittivity of 15 to 22 by axis. Of two sites it is on the one that is lowest at a charge of −2, by 0.18 eV in PBEsol. Its other charges were started only there, and on another site its levels may differ.", "VASP then ran HSE06 on seven of the defect's structures and on the perfect cell, with the atoms held. Those are the states that were stable in r²SCAN or might become so, and the hybrid hasn't tested any other charge. The valence-band top is the perfect cell's highest level, moved by r²SCAN's step from its k-point to the true top, and the gap of 4.8 eV is HSE06's by our DFT code. These values leave out spin–orbit coupling, which narrows the ground state's gap by 0.10 eV.", "As the Fermi level rises through the gap, the defect's charge goes from +4 to +1, then 0, then −2. (+4/+1) lies 3.01 eV above the valence-band top and 1.79 eV below the conduction-band bottom. It takes more than one electron at once (negative U), and there the charge +3 lies 0.06 eV higher and +2 lies 0.13 eV higher. (+1/0) lies 3.33 eV above the valence-band top and 1.48 eV below the conduction-band bottom. (0/−2) lies 3.46 eV above the valence-band top and 1.35 eV below the conduction-band bottom. It takes more than one electron at once (negative U), and there the charge −1 lies 0.39 eV higher.", "Counting from the valence-band top, the study from r²SCAN's energies, in the same gap, has (+4/+1) at 2.91 eV; (+1/−2) at 3.38 eV.", "At a charge of −2, it has 1 W at 1.78 Å and 3 Mg at 2.04 to 2.25 Å, where O had 1 W at 1.91 Å and 3 Mg at 2.03 to 2.20 Å. At a charge of 0, it has 1 O at 1.39 Å, 1 W at 1.83 Å and 1 Mg at 2.17 Å, where O had 1 W at 1.91 Å and 3 Mg at 2.03 to 2.20 Å (of which 2 Mg are now 2.62 to 2.99 Å away), and lies 1.1 Å off the site. At a charge of +1, with one unpaired electron and 60% of the atoms' spin on one W and one C, it has 1 O at 1.32 Å, 1 W at 1.91 Å and 1 Mg at 2.21 Å, where O had 1 W at 1.91 Å and 3 Mg at 2.03 to 2.20 Å (of which 2 Mg are now 2.65 to 2.74 Å away), and lies 0.8 Å off the site, and one O atom has moved 0.9 Å towards the defect's site. At a charge of +4, it has 2 O at 1.31 Å, where O had 1 W at 1.91 Å and 3 Mg at 2.03 to 2.20 Å (of which 3 Mg are now 2.28 to 3.10 Å away and 1 W is now 2.27 Å away), and lies 1.0 Å off the site, and one O atom has moved 1.3 Å towards the defect's site.", "At a charge of +3, HSE06 leaves a force of 1.4 eV/Å, net of any in the perfect cell, on an atom of a localised state that misses being stable by 0.06 eV, so that state might gain up to some tenths of an eV by relaxing.", "No charge more positive than +4 was calculated, though it may reach one, so a level may be missing. Only the nearest neighbours are listed, so longer bonds may be left out."], "on_the_method": {"known_error": "Only two deep acceptors' levels were checked, which were 0.06 and 0.13 eV deeper than measured."}}, "run_times": {"this_property": ["Our DFT code, r²SCAN single point (20 atoms, 54 k-points): 12 s on 4 vCPUs (AMD EPYC).", "Our DFT code, HSE06 single point with band energies (20 atoms, 3×3×3 k-mesh, bands at 5 k-points): 60 s on 16 vCPUs (AMD EPYC).", "Our DFT code, r²SCAN single point with band energies (20 atoms, 108 k-points, bands at 4 k-points): 12 s on 4 vCPUs (AMD EPYC).", "Our DFT code, r²SCAN DFPT Γ-point phonons, permittivity and Born charges with their ground state (20 atoms, 54 k-points, further k-points of its own for the field's response): 34 s on 16 vCPUs (AMD EPYC).", "pydefect, finite-size charge corrections, 32 runs: 2 to 4 s each on 4 vCPUs, summing to 69 s.", "Its runs, timed or not, include those on the perfect crystal, and the semilocal search for the defect's structures."]}}